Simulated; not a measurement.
{"formula": "CaH2", "space_group": "Pnma", "property": "relaxed structure and ground state", "method": {"name": "vdW-DF3-opt2", "program": "VASP 6.6.1", "in_general": "The crystal is relaxed with density functional theory in VASP, a plane-wave PAW code, using vdW-DF3-opt2, a nonlocal van der Waals functional, with spin. DFT starts from a learned potential's guess (PET-MAD or PET-OMat) where that lies near the starting structure, and from the starting structure too where the guess goes far. A few collinear magnetic orders are tried wherever a moment survives, and the relaxation keeps the starting symmetry unless such an order lowers it. All this is at 0 K, for perfectly ordered crystals, without zero-point energy, spin–orbit coupling or a Hubbard U. VASP gives the energies, forces and stresses, and our own optimiser moves the atoms and the cell, with the stress corrected for the finite cutoff."}, "values": {"volume_Å3_per_atom": 11.52, "density_g_per_cm3": 2.02, "formation_energy_eV_per_atom": -0.674, "band_gap_eV": 3.04, "least_direct_gap_eV": 3.74, "magnetic_order": "none"}, "structure": {"cell": {"a": 5.832, "b": 3.529, "c": 6.717}, "sites": [["Ca", "4c", 0.2395, 0.25, 0.1112], ["H", "4c", 0.3552, 0.25, 0.4278], ["H", "4c", 0.4736, 0.25, 0.8226]], "relaxed_in": "vdW-DF3-opt2", "starting_structure": "a measured one from the Crystallography Open Database", "before_relaxation": {"space_group": "Pnma", "cell": {"a": 5.97, "b": 3.602, "c": 6.834}, "sites": [["Ca", "4c", 0.2396, 0.25, 0.1099], ["H", "4c", 0.362, 0.25, 0.428], ["H", "4c", 0.471, 0.25, 0.828]]}}, "measured": ["Measured at 150 K: a = 5.970 Å, b = 3.602 Å and c = 6.834 Å (Lang et al., Journal of the American Chemical Society, 2010; COD 4103660). The relaxed volume is 5.9% smaller. In the measured cell, the relaxed fractional coordinates put every atom within 0.05 Å of its measured place."], "notes_on_the_results": {"notes": ["Relaxed CaH₂: space group Pnma, 12 atoms in the primitive cell, 11.52 Å³ per atom, 2.02 g/cm³", "Neighbours: Ca has 9 H at 2.22 to 2.58 Å. H1 has 4 Ca (2 at 2.22, 1 at 2.23 and 1 at 2.26 Å). H2 has 5 Ca (1 at 2.37, 2 at 2.47 and 2 at 2.58 Å). The shortest Ca–Ca distance is 3.46 Å.", "Formation energy: −0.674 eV per atom, from fcc Ca (space group Fm-3m) and H₂ molecules.", "Magnetism: no moments survive from a start with parallel spins.", "Band gap (vdW-DF3-opt2): 3.04 eV, indirect, from a point near k = (0.33, 0, 0) to a point near k = (0.43, 0.38, 0). The least direct gap is 3.74 eV, at a point near k = (0.19, 0, 0.31). Here k is in the reciprocal axes of the conventional cell."]}, "run_times": {"this_calculation": ["VASP, vdW-DF3-opt2 single point, 2 runs (12 atoms): 32 s (45 k-points, spin-polarised, light settings) and 2.1 min (144 k-points) on 16 vCPUs (AMD EPYC).", "The learned potential PET-OMat, finite-difference Hessian to precondition DFT's relaxation (12 atoms): 11 s on 4 vCPUs (AMD EPYC).", "VASP, vdW-DF3-opt2 relaxation (12 atoms, 45 k-points, 3 steps): 59 s on 16 vCPUs (AMD EPYC).", "VASP, vdW-DF3-opt2 single point with band energies (12 atoms, 60 k-points, bands at 140 k-points): 83 s on 16 vCPUs (AMD EPYC).", "Together these used 81 vCPU-minutes."]}}